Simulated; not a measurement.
{"formula": "Li2YbGeO2S2", "space_group": "C2", "property": "Bader charges", "method": {"name": "r²SCAN, with Bader's analysis of the density", "program": "our DFT code", "known_error": "In our tests on over 100 crystals, our DFT code's and VASP's mean charges of an element differed by 0.01 e in the median, and by about 0.3 e at most, in perchlorates, where our DFT code's match a calculation with all the electrons."}, "notes": ["A Bader charge is not an oxidation state: in a salt it's usually smaller, and in an alloy it also counts how the atoms share the space.", "Our own script averages the atoms' charges, and gives any maximum of the density on a bond between two like atoms of a non-metal or metalloid to those atoms.", "The values leave out spin–orbit coupling.", "The remaining notes are on the crystal's structure and ground state.", "r²SCAN binds trivalent Yb too weakly, by about 0.6 eV for each Yb atom beyond its usual error, and divalent YbCl₂ by 0.4, in our tests against measurement.", "r²SCAN puts ytterbium's filled 4f states too high, so the real gap may be much wider than r²SCAN's.", "The ground state's two gaps alone don't show whether spin–orbit coupling has inverted the bands.", "With spin–orbit coupling a gap in r²SCAN is usually too narrow, unless the bands are inverted, so it needn't be nearer the real one than the gap without."], "values": {"mean_charges_e": {"Li": 0.89, "Yb": 1.6, "Ge": 1.9, "O": -1.43, "S": -1.21}, "mean_basin_volumes_Å3": {"Li": 3.4, "Yb": 16.8, "Ge": 10.2, "O": 17.0, "S": 28.7}}, "structure": {"cell": {"a": 9.262, "b": 5.567, "c": 5.669, "beta": 121.02}, "sites": [["Li", "4c", 0.2457, 0, 0.669], ["Yb", "2a", 0, 0.0643, 0], ["Ge", "2b", 0, 0.4458, 0.5], ["O", "4c", 0.1263, 0.2648, 0.4194], ["S", "4c", 0.148, 0.6872, 0.8578]], "relaxed_in": "r²SCAN", "starting_structure": "a calculated one from the Open Quantum Materials Database"}, "ground_state": {"method": "r²SCAN", "program": "our DFT code", "energy_above_hull_meV_per_atom": 117, "magnetic_order": "none"}, "run_times": {"this_property": ["Our DFT code, r²SCAN single point with Bader charges (8 atoms, 336 k-points): 45 s on 4 vCPUs (Intel Xeon)."]}}